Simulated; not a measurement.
{"step": "CCHCCHC* → CCHC* + CHC*", "face": "Ru(0001)", "about": "Part of a network of reactions for the thermal atomic layer deposition of Ru on itself. The slab was cut from the crystal at rev-vdW-DF2's lattice (a = 2.711, c = 4.276 Å), and is 6.4 Å thick, with its lowest 50% of atoms held. In rev-vdW-DF2's tests of this slab with Cl, CO and an adatom, a finer k-mesh than the energies' moved an energy of adsorption by up to 0.01 eV (0.5%), a wider cell (where the site was the same) by 0.01 eV (0.6%), and more held layers by 0.07 eV (3.3%), where the percentages are of those energies' mean size.", "method": "Plane-wave PAW DFT in our DFT code. rev-vdW-DF2 made the structures and vibrations, from starts that learned potentials proposed, and r²SCAN+rVV10, optB88-vdW and RPBE are single points on those structures. optB88-vdW is close kin to rev-vdW-DF2, so their agreement shows little, and RPBE has no dispersion, so it binds large fragments too weakly. A star marks what is adsorbed. Each fragment is alone in its cell on a clean face, where a film that grows is crowded and rough. Energies are electronic, with no zero-point energy unless they say so. The slab is Ru64, with its lowest 32 atoms held, in a cell of 1.02 nm² by 22.5 Å, with a dipole correction. Its k-mesh is 2×2 shifted for structures and 3×3 shifted for energies, which are extrapolated from a Gaussian smearing of 0.2 eV. Each energy had a search for lower electronic states. rev-vdW-DF2's also tested for a magnet, and the other methods have spin only where it found one. Wavenumbers are with the slab held still, so by the reduced mass the stretch of a bond to one of its atoms is too low, by up to about half where that atom is much the lighter. Reactants and products are each at their lowest found, and apart, from runs that aren't among those timed here. Atoms count as bonded within 1.22 times the sum of their covalent radii plus 0.1 Å, and hollows of different stacking aren't told apart.", "search": "The learned potential PET-MAD began 18 scans and 40 guesses with the bonds half made, and refined the lowest, which it also tried at 24 other places. Another learned potential climbed from 32 copies of the lowest tops. DFT tried 3 of the lowest paths, and a lower one may exist. Moves between sites and conformers are taken to be faster than the step. One calculator jumped between all these structures, which is the likely cause of any warning on its trajectory's energy.", "known_errors": ["Against 15 barriers of small molecules on Ru, Rh, Ir and NiAl, derived from measurements (three are those of functionals that match molecular beams, one of them RPBE), the mean absolute error was 0.41 eV (46% of the mean size) in rev-vdW-DF2, 0.50 (55%) in r²SCAN+rVV10, 0.35 (39%) in optB88-vdW and 0.16 (18%) in RPBE. On average rev-vdW-DF2 put the 7 from the gas 0.56 eV (77%) too low, the 5 splittings on the surface 0.29 eV (31%) too low and the 3 recombinations 0.28 eV (22%) too high. In rev-vdW-DF2, 29 differences between them of over 0.2 eV (0.87 on average) were 58% off, and 86% had the right sign. So rev-vdW-DF2 missed our pass mark (0.2 eV and 25%, with differences under 50% off and 85% right in sign). RPBE met it. Trends between faces are barely tested. No measured case had a halogen, a precursor or a large ligand, or was on Mo or a silicide.", "A random 162 steps were searched again on PET-MAD alone, about three times as hard and from another seed. In rev-vdW-DF2 its top was over 0.1 eV lower (about 14% of a typical barrier) in 24, and that much higher in 11. Only 10 of the lower ones were converged saddles that lead to the products, and those were at most 0.5 eV lower.", "As a test of the program alone, VASP made r²SCAN+rVV10 single points on the same structures for 1099 steps of smaller fragments without spin. Its barriers differed from our DFT code's by a mean 0.004 eV (0.6% of their mean size), and by at most 0.03."], "outcome": "The top is a saddle that was converged on DFT's forces, with a negative curvature along its mode. DFT relaxations from its two sides gave the structures before and after it. Those could stop at 0.05 eV/Å, so either may be a shelf and no true minimum.", "top_above_the_reactants_eV": {"rev-vdW-DF2": 1.18, "r²SCAN+rVV10": 1.19, "optB88-vdW": 1.19, "RPBE": 1.2, "range": "0.02 eV, 2% of their mean size (0.01 eV without RPBE)"}, "reaction_energy_eV": {"rev-vdW-DF2": 0.12, "r²SCAN+rVV10": 0.03, "optB88-vdW": 0.18, "RPBE": 0.13, "range": "0.15 eV, 130% of their mean size (0.15 eV without RPBE)", "signs": "too near zero to tell"}, "rates": {"about": "By transition-state theory, at kT/h over the highest in free energy of the top and the two sides, with no tunnelling, diffusion or count of equivalent paths. Where two fragments meet, a constant is per site, and is to be multiplied by both coverages. The adsorbate's atoms vibrate harmonically on a rigid slab, with imaginary modes and those under 50 cm⁻¹ raised to that, which understates the entropy of what is loosely bound.", "°C": [200, 300, 400], "forward": {"rev-vdW-DF2_zero_point_change_to_the_top_eV": -0.09, "rev-vdW-DF2_prefactor_over_the_top_at_300_°C_per_s": "1.6e+13", "log10_rate_constant_per_s": {"rev-vdW-DF2": [1.5, 3.7, 5.2], "r²SCAN+rVV10": [1.4, 3.6, 5.1], "optB88-vdW": [1.4, 3.5, 5.0], "RPBE": [1.3, 3.5, 5.0], "range": [0.2, 0.2, 0.2], "range_without_RPBE": [0.1, 0.2, 0.2]}}, "backward": {"rev-vdW-DF2_zero_point_change_to_the_top_eV": -0.02, "rev-vdW-DF2_prefactor_over_the_top_at_300_°C_per_s": "8.2e+12", "log10_rate_constant_per_s": {"rev-vdW-DF2": [1.9, 3.9, 5.2], "r²SCAN+rVV10": [0.8, 2.9, 4.4], "optB88-vdW": [2.3, 4.2, 5.5], "RPBE": [1.7, 3.7, 5.1], "range": [1.5, 1.3, 1.1], "range_without_RPBE": [1.5, 1.3, 1.1]}}}, "in_rev-vdW-DF2": {"apart": {"CCHCCHC*": "C to 3 Ru (×3); C to 1 Ru (×2)", "CHC*": "C to 3 Ru (×2)", "CCHC*": "C to 3 Ru (×2); C to 1 Ru"}, "along_the_path": {"before": {"eV_against_the_top_on_the_structures_mesh": -1.17, "parting_C4–C5_Å": 1.47, "bonded": "C to 3 Ru (×3); C to 1 Ru (×2)"}, "top": {"eV_against_the_top_on_the_structures_mesh": 0.0, "parting_C4–C5_Å": 2.12, "bonded": "C to 3 Ru (×3); C to 1 Ru (×2)"}, "after": {"eV_against_the_top_on_the_structures_mesh": -0.88, "parting_C4–C5_Å": 3.25, "bonded": "C to 3 Ru (×3); C to 1 Ru; C to 2 Ru"}}, "at_the_top": {"bonds_to_the_slab_Å": {"C1–Ru(s)": [2.02, 2.07, 2.08], "C2–Ru(s)": [2.14], "C4–Ru(s)": [1.99, 2.14, 2.2], "C5–Ru(s)": [2.05], "C7–Ru(s)": [2.02, 2.05, 2.15]}, "own_bonds_Å": {"C1–C2": 1.46, "C2–H3": 1.1, "C2–C4": 1.46, "C5–H6": 1.09, "C5–C7": 1.36}, "bader_charge_e": -1.42, "bader_charges_e": {"C1": -0.49, "C2": -0.07, "H3": 0.07, "C4": -0.41, "C5": -0.2, "H6": 0.12, "C7": -0.44}, "work_function_eV": {"clean": 5.3, "with_it": 4.85}, "d_band_centre_of_the_bonded_atoms_when_clean_eV": -1.46, "largest_move_of_a_slab_atom_Å": 0.14, "wavenumbers_cm-1": "346i 250 276 312 364 392 439 455 483 494 502 567 645 794 905 1029 1092 1172 1284 3027 3135", "structure_Å": "C1 0.00 0.00 1.32; C2 0.96 -0.85 2.03; H3 1.59 -0.50 2.84; C4 1.11 -2.16 1.39; C5 2.62 -3.50 2.06; H6 2.80 -3.15 3.08; C7 2.65 -4.66 1.36; Ru(s) -1.43 -0.70 0.08; Ru(s) 1.42 -0.61 -0.05; Ru(s) 0.00 1.71 0.14; Ru(s) -0.08 -3.03 0.06; Ru(s) 2.72 -2.93 0.10; Ru(s) 1.28 -5.40 0.06; Ru(s) 4.10 -5.37 0.10"}}, "run_times": ["a search for a fragment's poses with the learned potential PET-MAD (71 atoms): 166 s on 16 vCPUs (AMD EPYC).", "a search for a step's saddles with the learned potential PET-MAD (71 atoms): 501 s on 16 vCPUs (AMD EPYC).", "rev-vdW-DF2 search for a saddle and its ends in our DFT code, with the learned potential PET-MAD choosing the steps, 2 runs (71 atoms): 258 to 475 s each on 16 vCPUs (AMD EPYC).", "rev-vdW-DF2 relaxation of a slab in our DFT code (64 atoms): 29 s on 16 vCPUs (AMD EPYC).", "rev-vdW-DF2 single point on a slab in our DFT code, with a search for lower electronic states, 3 runs (64 to 71 atoms): 16 to 310 s each on 16 vCPUs (AMD EPYC).", "r²SCAN+rVV10 single point on a slab in our DFT code, with a search for lower electronic states, 2 runs (64 to 71 atoms): 108 to 130 s each on 16 vCPUs (AMD EPYC).", "optB88-vdW single point on a slab in our DFT code, with a search for lower electronic states, 2 runs (64 to 71 atoms): 32 to 40 s each on 16 vCPUs (AMD EPYC).", "RPBE single point on a slab in our DFT code, with a search for lower electronic states, 2 runs (64 to 71 atoms): 24 to 33 s each on 16 vCPUs (AMD EPYC).", "searches for saddles and their ends with a learned potential, and not DFT (71 atoms): 13 s on one shared H100.", "rev-vdW-DF2 force constants of an adsorbate by finite differences in our DFT code, 2 runs (71 atoms): 240 to 245 s each on 16 vCPUs (AMD EPYC)."]}